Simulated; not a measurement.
{"formula": "Y3Au2Zn4", "space_group": "C2/m", "property": "plasma frequency and Fermi velocity", "method": {"name": "r²SCAN", "program": "The DFT code and BoltzTraP2 26.3.1", "known_error": "In our tests on 28 metals, its plasma frequencies missed the measured ones by 13% in the median and were mostly too high, most of all in the magnets Fe and FeSn, at 1.7 and 2.6 times the measured."}, "notes": ["BoltzTraP2 interpolated the bands from 6794 irreducible k-points. The sums over the Fermi surface are at 300 K, without spin–orbit coupling. The plasma frequency is Drude's, unscreened. All electrons are taken to have one mean free path λ, which isn't calculated. Correlations that make electrons heavier are left out."], "structure": {"cell": {"a": 10.499, "b": 4.479, "c": 8.52, "beta": 113.98}, "sites": [["Y", "2a", 0, 0, 0], ["Y", "4i", 0.3269, 0, 0.34], ["Au", "4i", 0.3962, 0, 0.7293], ["Zn", "4i", 0.0431, 0, 0.3831], ["Zn", "4i", 0.2767, 0, 0.9489]], "relaxed_in": "r²SCAN", "starting_structure": "a calculated one from the Alexandria database"}, "values": {"plasma_frequency_eV": 4.58, "rms_fermi_velocity_1e5_m_per_s": 5.13, "resistivity_times_mean_free_path_1e-16_ohm_m2": 13.2, "lowest_plasma_frequency_eV": 3.99, "highest_plasma_frequency_eV": 5.17, "resistivity_times_mean_free_path_along_best_axis_1e-16_ohm_m2": 10.2, "resistivity_times_mean_free_path_along_worst_axis_1e-16_ohm_m2": 17.0}, "ground_state": {"method": "r²SCAN", "program": "dft", "energy_above_hull_meV_per_atom": 16, "magnetic_order": "none"}, "notes_on_the_results": {"notes": ["The plasma frequency is 5.17 eV at 4° from [101], 4.50 along b and 3.99 at 17° from [10−1], with a root mean square of 4.58. On their own k-mesh, these sums have 0.62 states per eV and atom at the Fermi level.", "The resistivity times λ is 10.2 × 10⁻¹⁶ Ω m² at 20° from the normal to the bc plane, 14.1 along b and 17.0 at 20° from c, with a harmonic mean of 13.2."]}, "run_times": {"this_property": ["r²SCAN single point with band energies, 14 runs (9 atoms, 240 k-points): from 10 s (bands at 124 k-points) to 32 s (bands at 1,233 k-points) on 16 vCPUs (AMD EPYC), summing to 5.3 min.", "BoltzTraP2, band interpolation and Boltzmann transport, 4 runs (9 atoms, 7 bands): from 4 s (124 irreducible k-points) to 38 s (2,466 irreducible k-points) on 4 vCPUs (AMD EPYC), summing to 55 s.", "BoltzTraP2, band interpolation and Boltzmann transport (9 atoms, 7 bands, 6,794 irreducible k-points): 2.2 min on 32 vCPUs (Intel Xeon).", "Together these used 2.7 vCPU-hours."]}}